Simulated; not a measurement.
{"material": "Ge/Si₀.₂₁₈₇₅Ge₀.₇₈₁₂₅ on Si₀.₂₅Ge₀.₇₅(001)", "family": "junctions of silicon, germanium and tin", "design": {"substrate": "Si0.25Ge0.75", "face": "001", "first": "Ge", "second": "Si0.21875Ge0.78125"}, "junction": "Ge/Si₀.₂₁₈₇₅Ge₀.₇₈₁₂₅ on Si₀.₂₅Ge₀.₇₅(001)", "substrate": "Si0.25Ge0.75", "face": "001", "method": "VASP. Each layer is strained to the substrate's lattice and relaxed in r²SCAN+rVV10. Its band edges are HSE06's, plus the shift that spin–orbit coupling gives the valence edge in r²SCAN. A superlattice of the two, relaxed in r²SCAN, lines them up. An alloy's conduction edge is the centre of its lowest unfolded valley. Its valence edge comes from the centre of its cell's three top levels, split again by the standard three-band formula, with its parents' calculated splitting under this strain and the cell's own strength of spin–orbit coupling.", "check_against_measurements": {"summary": "Against 19 measured junctions on (001), the barrier for holes missed by 0.10 eV on average, which passed narrowly. Most were measured by only one laboratory each, 17 have pure silicon as one side, and only three differ in tin, by up to 10%. The four barriers for electrons all join silicon to alloys with at most 35% germanium, so those in germanium-rich or tin alloys are unchecked, as are junctions of germanium with its tin alloys, the (110) face and the gaps.", "properties": {"barrier for holes": {"bar": "met", "least_change_taken_as_resolved": "0.2 eV"}, "barrier for electrons": {"bar": "missed, with only four measured junctions against the six needed, though those were 0.05 eV off on average", "least_change_taken_as_resolved": "0.2 eV"}}}, "limits": "The atoms are at rest and the interfaces abrupt. Each layer is taken as coherent and uniform, whether or not it could be grown so. This method's gaps are mostly too small, by up to about 0.3 eV in cubic III–V compounds, 0.5 in cubic II–VI ones and 0.9 in ZnO, so it can close a narrow gap that is really open. Against the centre of the top levels in cells of 256 atoms, in r²SCAN without spin–orbit coupling, an alloy's valence edge was mostly within 0.04 eV, but up to 0.12 too low in alloys of very unlike anions, whose highest, partly localised level lay up to 0.18 above it. The small cell also mixes the valleys, so the conduction edge can lie 0.3 eV above the cell's lowest level, and is then uncertain by about 0.1.", "definition": "A barrier is the step in energy that a carrier meets in passing from the first layer into the second, as the mean of the superlattice's two interfaces. For electrons it is the second layer's conduction edge less the first's, and for holes the first layer's valence edge less the second's.", "barriers_eV": {"HSE06": {"electrons": 0.008, "holes": 0.21}, "HSE06 with spin–orbit coupling": {"electrons": 0.008, "holes": 0.226}}, "alignment_as_calculated": "of type I, with both carriers in the first layer, though its smaller barrier is near enough to zero for the method's error to change the type", "first_layer": {"material": "Ge", "cell": "four atoms", "unstrained_a_by_Vegards_law_A": 5.65, "mean_strain_in_plane_percent": -0.96, "strain_along_growth_axis_percent": 0.76, "mean_tensile_stress_in_plane_GPa": -1.5, "mean_bond_lengths_A": {"Ge–Ge": 2.437}, "band_gap_eV": {"HSE06": 0.8, "HSE06 with spin–orbit coupling": 0.704}, "HSE06_valleys_above_conduction_edge_eV": {"L": [0.0, 0.0, 0.0, 0.0], "Δ": [0.13, 0.13, 0.3], "Γ": [0.17], "X": [0.34, 0.34, 0.48]}, "r2SCAN_splitting_of_top_two_valence_bands_eV": 0.078, "structure_before_relaxing": {"cell_A": [[3.957, 0.0, 0.0], [0.0, 3.957, 0.0], [0.0, 0.0, 5.701]], "symbols": ["Ge", "Ge", "Ge", "Ge"], "positions_A": [[0.0, 0.0, 0.713], [1.978, 0.0, 2.138], [1.978, 1.978, 3.563], [0.0, 1.978, 4.989]]}, "structure_after_relaxing": {"cell_A": [[3.957, 0.0, 0.0], [0.0, 3.957, 0.0], [0.0, 0.0, 5.693]], "symbols": ["Ge", "Ge", "Ge", "Ge"], "positions_A": [[0.0, -0.0, 0.712], [1.978, 0.0, 2.135], [1.978, 1.978, 3.558], [-0.0, 1.978, 4.981]]}}, "second_layer": {"material": "Si0.21875Ge0.78125", "cell": "one special quasirandom structure of 32 atoms", "unstrained_a_by_Vegards_law_A": 5.602, "mean_strain_in_plane_percent": -0.11, "strain_along_growth_axis_percent": -0.06, "mean_tensile_stress_in_plane_GPa": -0.0, "mean_bond_lengths_A": {"Ge–Ge": 2.441, "Si–Ge": 2.4, "Si–Si": 2.369}, "band_gap_eV": {"HSE06": 1.018, "HSE06 with spin–orbit coupling": 0.938}, "HSE06_valleys_above_conduction_edge_eV": {"Δ": [0.01, 0.01, 0.0], "L": [0.07, 0.06, 0.06, 0.04], "X": [0.13, 0.13, 0.09], "Γ": [0.59]}, "splitting_of_top_two_valence_bands_from_its_parents_under_this_strain_eV": 0.011, "small_cells_own_highest_level_above_the_valence_edge_eV": 0.001, "structure_before_relaxing": {"cell_A": [[7.914, 0.0, 0.0], [0.0, 7.914, 0.0], [0.0, 0.0, 11.215]], "symbols": ["Ge", "Si", "Ge", "Si", "Ge", "Si", "Ge", "Si", "Ge", "Ge", "Si", "Ge", "Ge", "Ge", "Ge", "Ge", "Si", "Si", "Ge", "Ge", "Ge", "Ge", "Ge", "Ge", "Ge", "Ge", "Ge", "Ge", "Ge", "Ge", "Ge", "Ge"], "positions_A": [[0.0, 0.0, 0.701], [1.978, 0.0, 2.103], [1.978, 1.978, 3.505], [0.0, 1.978, 4.907], [0.0, 0.0, 6.309], [1.978, 0.0, 7.711], [1.978, 1.978, 9.112], [0.0, 1.978, 10.514], [0.0, 3.957, 0.701], [1.978, 3.957, 2.103], [1.978, 5.935, 3.505], [0.0, 5.935, 4.907], [0.0, 3.957, 6.309], [1.978, 3.957, 7.711], [1.978, 5.935, 9.112], [0.0, 5.935, 10.514], [3.957, 0.0, 0.701], [5.935, 0.0, 2.103], [5.935, 1.978, 3.505], [3.957, 1.978, 4.907], [3.957, 0.0, 6.309], [5.935, 0.0, 7.711], [5.935, 1.978, 9.112], [3.957, 1.978, 10.514], [3.957, 3.957, 0.701], [5.935, 3.957, 2.103], [5.935, 5.935, 3.505], [3.957, 5.935, 4.907], [3.957, 3.957, 6.309], [5.935, 3.957, 7.711], [5.935, 5.935, 9.112], [3.957, 5.935, 10.514]]}, "structure_after_relaxing": {"cell_A": [[7.914, 0.0, 0.0], [0.0, 7.914, 0.0], [0.0, 0.0, 11.197]], "symbols": ["Ge", "Si", "Ge", "Si", "Ge", "Si", "Ge", "Si", "Ge", "Ge", "Si", "Ge", "Ge", "Ge", "Ge", "Ge", "Si", "Si", "Ge", "Ge", "Ge", "Ge", "Ge", "Ge", "Ge", "Ge", "Ge", "Ge", "Ge", "Ge", "Ge", "Ge"], "positions_A": [[0.004, 0.023, 0.729], [1.996, -0.017, 2.1], [1.955, 1.947, 3.493], [0.005, 1.962, 4.886], [0.032, 0.024, 6.292], [1.971, 0.008, 7.699], [1.955, 1.942, 9.11], [0.009, 1.964, 10.51], [0.01, 3.933, 0.676], [1.97, 3.978, 2.123], [1.977, 5.968, 3.467], [0.03, 5.953, 4.864], [0.004, 3.934, 6.256], [1.973, 3.947, 7.703], [1.978, 5.969, 9.08], [0.005, 5.949, 10.503], [3.953, 0.001, 0.755], [5.918, 0.007, 2.078], [5.959, 1.94, 3.499], [3.953, 1.967, 4.893], [3.927, 0.001, 6.322], [5.945, 0.006, 7.693], [5.959, 1.971, 9.135], [3.948, 1.94, 10.533], [3.948, 3.956, 0.707], [5.945, 3.947, 2.099], [5.936, 5.969, 3.469], [3.927, 5.949, 4.87], [3.952, 3.958, 6.286], [5.94, 3.952, 7.698], [5.935, 5.944, 9.104], [3.952, 5.974, 10.526]]}}, "superlattice_before_relaxing": {"cell_A": [[7.914, 0.0, 0.0], [0.0, 7.914, 0.0], [0.0, 0.0, 33.874]], "symbols": ["Ge", "Ge", "Ge", "Ge", "Ge", "Ge", "Ge", "Ge", "Ge", "Ge", "Ge", "Ge", "Ge", "Ge", "Ge", "Ge", "Ge", "Ge", "Ge", "Ge", "Ge", "Ge", "Ge", "Ge", "Ge", "Ge", "Ge", "Ge", "Ge", "Ge", "Ge", "Ge", "Ge", "Ge", "Ge", "Ge", "Ge", "Ge", "Ge", "Ge", "Ge", "Ge", "Ge", "Ge", "Ge", "Ge", "Ge", "Ge", "Ge", "Si", "Ge", "Si", "Ge", "Si", "Ge", "Si", "Ge", "Ge", "Si", "Ge", "Ge", "Ge", "Ge", "Ge", "Si", "Si", "Ge", "Ge", "Ge", "Ge", "Ge", "Ge", "Ge", "Ge", "Ge", "Ge", "Ge", "Ge", "Ge", "Ge", "Ge", "Si", "Ge", "Si", "Ge", "Ge", "Si", "Ge", "Si", "Si", "Ge", "Ge", "Ge", "Ge", "Ge", "Ge"], "positions_A": [[0.0, 0.0, 0.712], [1.978, 0.0, 2.135], [1.978, 1.978, 3.558], [0.0, 1.978, 4.981], [0.0, 0.0, 6.404], [1.978, 0.0, 7.828], [1.978, 1.978, 9.251], [0.0, 1.978, 10.674], [0.0, 0.0, 12.097], [1.978, 0.0, 13.52], [1.978, 1.978, 14.944], [0.0, 1.978, 16.367], [0.0, 3.957, 0.712], [1.978, 3.957, 2.135], [1.978, 5.935, 3.558], [0.0, 5.935, 4.981], [0.0, 3.957, 6.404], [1.978, 3.957, 7.828], [1.978, 5.935, 9.251], [0.0, 5.935, 10.674], [0.0, 3.957, 12.097], [1.978, 3.957, 13.52], [1.978, 5.935, 14.944], [0.0, 5.935, 16.367], [3.957, 0.0, 0.712], [5.935, 0.0, 2.135], [5.935, 1.978, 3.558], [3.957, 1.978, 4.981], [3.957, 0.0, 6.404], [5.935, 0.0, 7.828], [5.935, 1.978, 9.251], [3.957, 1.978, 10.674], [3.957, 0.0, 12.097], [5.935, 0.0, 13.52], [5.935, 1.978, 14.944], [3.957, 1.978, 16.367], [3.957, 3.957, 0.712], [5.935, 3.957, 2.135], [5.935, 5.935, 3.558], [3.957, 5.935, 4.981], [3.957, 3.957, 6.404], [5.935, 3.957, 7.828], [5.935, 5.935, 9.251], [3.957, 5.935, 10.674], [3.957, 3.957, 12.097], [5.935, 3.957, 13.52], [5.935, 5.935, 14.944], [3.957, 5.935, 16.367], [0.004, 0.023, 17.807], [1.996, 7.897, 19.178], [1.955, 1.947, 20.572], [0.005, 1.962, 21.964], [0.032, 0.024, 23.37], [1.971, 0.008, 24.777], [1.955, 1.942, 26.189], [0.009, 1.964, 27.589], [0.01, 3.933, 17.754], [1.97, 3.978, 19.202], [1.977, 5.968, 20.545], [0.03, 5.953, 21.942], [0.004, 3.934, 23.334], [1.973, 3.947, 24.781], [1.978, 5.969, 26.159], [0.005, 5.949, 27.582], [3.953, 0.001, 17.833], [5.918, 0.007, 19.157], [5.959, 1.94, 20.578], [3.953, 1.967, 21.971], [3.927, 0.001, 23.4], [5.945, 0.006, 24.771], [5.959, 1.971, 26.213], [3.948, 1.94, 27.611], [3.948, 3.956, 17.785], [5.945, 3.947, 19.177], [5.936, 5.969, 20.548], [3.927, 5.949, 21.948], [3.952, 3.958, 23.365], [5.94, 3.952, 24.776], [5.935, 5.944, 26.182], [3.952, 5.974, 27.605], [0.004, 0.023, 29.005], [1.996, 7.897, 30.376], [1.955, 1.947, 31.769], [0.005, 1.962, 33.161], [0.01, 3.933, 28.952], [1.97, 3.978, 30.399], [1.977, 5.968, 31.742], [0.03, 5.953, 33.139], [3.953, 0.001, 29.03], [5.918, 0.007, 30.354], [5.959, 1.94, 31.775], [3.953, 1.967, 33.168], [3.948, 3.956, 28.982], [5.945, 3.947, 30.374], [5.936, 5.969, 31.745], [3.927, 5.949, 33.146]]}, "superlattice_after_relaxing": {"cell_A": [[7.914, 0.0, 0.0], [0.0, 7.914, 0.0], [0.0, 0.0, 33.874]], "symbols": ["Ge", "Ge", "Ge", "Ge", "Ge", "Ge", "Ge", "Ge", "Ge", "Ge", "Ge", "Ge", "Ge", "Ge", "Ge", "Ge", "Ge", "Ge", "Ge", "Ge", "Ge", "Ge", "Ge", "Ge", "Ge", "Ge", "Ge", "Ge", "Ge", "Ge", "Ge", "Ge", "Ge", "Ge", "Ge", "Ge", "Ge", "Ge", "Ge", "Ge", "Ge", "Ge", "Ge", "Ge", "Ge", "Ge", "Ge", "Ge", "Ge", "Si", "Ge", "Si", "Ge", "Si", "Ge", "Si", "Ge", "Ge", "Si", "Ge", "Ge", "Ge", "Ge", "Ge", "Si", "Si", "Ge", "Ge", "Ge", "Ge", "Ge", "Ge", "Ge", "Ge", "Ge", "Ge", "Ge", "Ge", "Ge", "Ge", "Ge", "Si", "Ge", "Si", "Ge", "Ge", "Si", "Ge", "Si", "Si", "Ge", "Ge", "Ge", "Ge", "Ge", "Ge"], "positions_A": [[0.004, 0.025, 0.7], [1.973, 0.004, 2.138], [1.978, 1.983, 3.556], [-0.003, 1.981, 4.976], [-0.001, 0.001, 6.401], [1.979, -0.0, 7.825], [1.978, 1.98, 9.25], [0.0, 1.983, 10.679], [-0.001, -0.0, 12.097], [1.981, -0.002, 13.514], [1.986, 1.965, 14.948], [0.007, 1.964, 16.367], [0.005, 3.935, 0.666], [1.97, 3.954, 2.119], [1.97, 5.932, 3.548], [-0.0, 5.933, 4.981], [-0.001, 3.956, 6.404], [1.979, 3.957, 7.824], [1.978, 5.933, 9.251], [-0.0, 5.931, 10.68], [-0.001, 3.956, 12.118], [1.987, 3.957, 13.538], [1.988, 5.947, 14.952], [-0.001, 5.947, 16.356], [3.953, -0.007, 0.723], [5.941, -0.003, 2.129], [5.936, 1.984, 3.543], [3.96, 1.982, 4.974], [3.958, -0.001, 6.397], [5.936, -0.001, 7.827], [5.936, 1.98, 9.251], [3.957, 1.981, 10.674], [3.958, 0.0, 12.092], [5.933, 0.002, 13.517], [5.929, 1.965, 14.961], [3.951, 1.939, 16.395], [3.952, 3.967, 0.701], [5.944, 3.962, 2.109], [5.944, 5.932, 3.548], [3.957, 5.933, 4.967], [3.958, 3.959, 6.4], [5.935, 3.958, 7.826], [5.936, 5.933, 9.252], [3.958, 5.933, 10.675], [3.958, 3.956, 12.103], [5.927, 3.954, 13.542], [5.926, 5.948, 14.95], [3.958, 5.973, 16.397], [0.005, -0.008, 17.81], [2.0, 7.891, 19.172], [1.954, 1.947, 20.561], [0.006, 1.961, 21.959], [0.033, 0.025, 23.368], [1.97, 0.009, 24.778], [1.953, 1.941, 26.191], [0.01, 1.964, 27.591], [0.004, 3.962, 17.761], [1.974, 3.982, 19.193], [1.984, 5.967, 20.544], [0.031, 5.954, 21.936], [0.005, 3.934, 23.33], [1.972, 3.946, 24.782], [1.978, 5.97, 26.159], [0.005, 5.95, 27.584], [3.953, 0.0, 17.819], [5.914, 0.002, 19.15], [5.96, 1.938, 20.572], [3.951, 1.965, 21.966], [3.925, 0.004, 23.402], [5.945, 0.007, 24.771], [5.959, 1.971, 26.216], [3.946, 1.94, 27.615], [3.954, 3.954, 17.774], [5.94, 3.951, 19.18], [5.929, 5.972, 20.551], [3.925, 5.95, 21.955], [3.952, 3.954, 23.364], [5.941, 3.951, 24.776], [5.936, 5.944, 26.183], [3.951, 5.975, 27.608], [0.004, 0.025, 29.009], [1.996, 7.899, 30.382], [1.956, 1.945, 31.784], [-0.0, 1.963, 33.172], [0.013, 3.933, 28.953], [1.969, 3.976, 30.409], [1.976, 5.97, 31.749], [0.027, 5.954, 33.146], [3.953, 0.002, 29.036], [5.918, 0.008, 30.36], [5.958, 1.946, 31.779], [3.957, 1.97, 33.183], [3.945, 3.956, 28.986], [5.946, 3.947, 30.372], [5.938, 5.966, 31.744], [3.93, 5.946, 33.144]]}, "run_times": ["r²SCAN+rVV10 relaxation of a strained layer in VASP, 2 runs (4 to 32 atoms): 183 to 1,466 s each on 16 vCPUs (AMD EPYC, Intel Xeon).", "r²SCAN and HSE06 levels of a strained layer in VASP, 2 runs (4 to 32 atoms): 183 to 3,277 s each on 16 vCPUs (AMD EPYC, Intel Xeon).", "r²SCAN levels of a strained layer, without and with spin–orbit coupling, in VASP, 2 runs (4 to 32 atoms): 90 to 566 s each on 16 vCPUs (AMD EPYC).", "r²SCAN relaxation of the superlattice in VASP (96 atoms): 1,181 s on 60 vCPUs (Intel Xeon)."]}